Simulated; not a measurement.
{"formula": "CaLaCo4Si2", "space_group": "P-6m2", "property": "magnetic moments under pressure", "method": {"name": "r²SCAN, from cells of slightly less and more volume with the shape and atoms relaxed, at 0 K", "program": "dft", "known_error": "In our tests of r²SCAN on three strongly magnetic metals, the net moment's fall with pressure was within 12% of the measured one in two of them, but three times too small in YFe₂, and in 29 crystals whose d ln m/d ln V was 1 or more, another meta-GGA found no magnetic order in half, and typically differed by a factor of two in the rest."}, "notes": ["The remaining notes are on the crystal's structure and ground state.", "r²SCAN puts the magnetic metals Cr, Fe and Co too low in energy beside many of their compounds, so one that has been made can seem unstable, most of all where that element is among its competing phases.", "r²SCAN can give a metal moments that are too large, or that the real one lacks, and can choose the wrong order."], "caution": "The crystal's structure or ground state is in some doubt; see the notes after the results.", "values": {"log_moment_slope_with_log_volume": 0.72, "hydrostatic_bulk_modulus_GPa": 85.8}, "structure": {"cell": {"a": 4.046, "c": 10.33}, "sites": [["Ca", "1a", 0, 0, 0], ["La", "1d", "1/3", "2/3", 0.5], ["Co", "2g", 0, 0, 0.2653], ["Co", "2h", "1/3", "2/3", 0.2239], ["Si", "2i", "2/3", "1/3", 0.2543]], "relaxed_in": "r²SCAN", "starting_structure": "a calculated one from the Open Quantum Materials Database"}, "ground_state": {"method": "r²SCAN", "program": "dft", "energy_above_hull_meV_per_atom": 82, "magnetic_order": "antiferromagnetic", "kind_of_order_is_decided_in_this_method": false}, "notes_on_the_results": {"notes": ["With 2% less and more volume (steps of 0.02 in ln V), and the shape and atoms relaxed, in the same magnetic order, the pressure changes by +1.77 and −1.66 GPa, which is a bulk modulus of 85.8 GPa. Each 1% of volume changes a by 0.23% and c by 0.54%.", "The integral of the spin density's size, which is 0.98 μB per atom, changes by −1.49% when squeezed and by +1.38% when stretched, so d ln m/d ln V is 0.72.", "The remaining notes are on the crystal's structure and ground state.", "The magnetic order is undecided, since the lowest states are too close to rank with confidence."]}, "run_times": {"this_property": ["r²SCAN relaxation in a fixed cell, 5 runs (16 atoms, 432 k-points, spin-polarised): from 34 s (2 steps) to 1.8 min (4 steps) on 16 vCPUs (Intel Xeon), summing to 5.5 min."]}}